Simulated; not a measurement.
{"material": "amorphous SiO₂/largely crystalline HfO₂ with an oxide layer of 75% La and 25% Zr", "family": "dipole layers between amorphous silica and largely crystalline hafnia", "design": {"dopant": "La", "codopant": "Zr", "share": 25}, "added_cations_1e14_per_cm2": {"La": 5.44, "Zr": 1.81}, "method": "Learned potentials made this structure. NEP89 quenched the two films, and PET-MAD relaxed them, and then, with every mass set to 25 u, melted the middle of the stack at 5000 K, held it at 3200 K for 4.5 ps, cooled it to 1400 K in 9 ps and then to 100 K, and relaxed it. r²SCAN at 500 eV (PAW, Γ point, dipole correction) then relaxed it for up to 12 steps, towards 0.12 eV/Å. Atoms tagged 0 stayed where the potentials put them, and those tagged 2 moved as one body. The undoped stacks' and crystalline oxides' values were calculated beforehand in the DFT code, with the same PAW files. A threshold shift is the vacuum step of a blank, which is the same stack with a layer of HfO₂, less this stack's.", "check_against_measurements": "This method missed its check: for six elements, differences between mean shifts were 0.32 V off, where 0.25 was allowed and predicting no change gives 0.44. That supports a large change's direction, and not its size. The other quantities are unchecked. No measured shift was compared for Zr.", "limits": "There is no silicon channel, gate metal or fixed charge, and the layer was put at the interface by hand. The potentials have no explicit long-range electrostatics. PET-MAD's energies favour large dipoles more than r²SCAN's do, so it probably exaggerates differences between layers. The slab's free faces can set its gap. The melt's height is fixed by an assumed volume for each oxide, which the added thickness mostly repeats.", "note": "This is one small glass. Its step scatters from glass to glass by 0.6 to 1.2 V, depending on the layer, so only the mean of many is a prediction. A state's shares are as the DFT code divides it among the atoms, and another division would give other shares.", "zero_of_the_shifts": "The blank only adds HfO₂ to HfO₂, which should shift nothing, yet its vacuum step lies 0.26 ± 0.05 V from that of the stack with no layer, for an unknown cause. So the zero of these shifts is unsure by about that much, and those from the blank were mostly more negative than the measured ones.", "threshold_shift_of_all_cells_V": {"mean": -0.582, "standard_error": 0.071, "cells": 128, "mean_from_the_stack_with_no_layer": -0.317}, "r2SCAN": {"vacuum_step_hafnia_less_silica_eV": -1.736, "slab_gap_eV": 4.124, "highest_filled_state_shares": {"Si": 0.0, "O": 0.94, "Hf": 0.06, "La": 0.0, "Zr": 0.0}, "lowest_empty_state_shares": {"Si": 0.0, "O": 0.41, "Hf": 0.57, "La": 0.01, "Zr": 0.01}, "threshold_shift_V": 0.34, "largest_force_left_eV_per_angstrom": 0.11, "dopants": {"La": {"effective_coordination_number": 5.58, "oxygen_bond_angstrom": 2.442, "share_of_its_oxygens_on_Si": 0.52, "share_of_its_oxygens_on_Hf": 0.48}, "Zr": {"effective_coordination_number": 5.19, "oxygen_bond_angstrom": 2.071, "share_of_its_oxygens_on_Si": 0.4, "share_of_its_oxygens_on_Hf": 0.4}}, "Si_O_Si_bridges": 41, "oxygens_on_one_Si": 14, "O_O_bonds": 0}, "structure_from_the_learned_potentials": {"cell_angstrom": [10.5, 10.5, 29.0], "elements": "Si O O Si O O O O O O O O O O Si O O O O Si O Si O Si O O O Si O O Si O Si Si O O O O O Si O O Si Si Si Si Si O O O O O O Si Si O O O Si Si Si Si O O O O O O Si Si O O O O Hf O O Hf Hf O O Hf O O O O O Hf Hf O O Hf Hf O O Hf O O O O O Hf O O O Hf Hf Hf O O Hf O O O Hf O O O O O O O O Hf O Hf Hf Hf Hf O O O O O O O O Hf Hf Hf Hf O O O O O La O Zr La La O O La La Zr La O O O O O O O O", "tags": "100111110011010010000000101011011001100100010100000110010011110011111001221221222221111112221121211121212221121212221122112211212111221212221111111111111111111111111", "positions_angstrom": [[5.36, 5.031, 9.807], [6.033, 1.217, 6.264], [3.886, 8.082, 8.58], [2.638, 3.217, 13.87], [4.153, 10.244, 12.945], [1.64, 5.939, 11.573], [10.296, 0.694, 9.527], [6.589, 4.098, 10.339], [4.447, 2.524, 7.991], [1.002, 2.716, 5.228], [3.052, 3.052, 12.323], [9.8, 10.427, 16.099], [8.086, 0.843, 7.95], [1.42, 7.76, 9.691], [3.244, 1.565, 8.521], [6.092, 9.52, 7.796], [9.8, 7.112, 11.323], [9.304, 9.105, 7.999], [6.905, 5.936, 5.993], [1.547, 9.244, 5.831], [5.449, 5.414, 8.243], [9.769, 4.477, 8.46], [0.288, 3.91, 7.36], [2.596, 6.413, 5.954], [6.728, 10.356, 12.39], [10.462, 9.365, 5.552], [8.148, 9.913, 10.226], [6.982, 0.121, 6.967], [4.427, 5.889, 13.467], [3.979, 4.236, 10.144], [2.14, 1.703, 5.842], [6.511, 3.249, 12.937], [5.424, 6.528, 12.388], [4.805, 9.402, 8.767], [7.857, 9.764, 5.898], [9.209, 3.33, 9.386], [5.512, 8.13, 12.576], [8.753, 5.523, 7.77], [1.642, 5.239, 5.356], [3.779, 2.846, 10.92], [5.622, 3.816, 6.092], [9.032, 7.354, 5.935], [8.516, 5.862, 6.206], [8.068, 0.274, 11.594], [4.952, 2.414, 6.44], [3.593, 9.69, 14.399], [9.152, 8.893, 6.364], [4.192, 6.049, 5.935], [2.104, 0.169, 5.29], [2.278, 7.878, 5.249], [9.487, 4.816, 5.345], [2.729, 1.965, 10.014], [2.256, 8.79, 14.212], [5.515, 5.344, 6.607], [2.284, 7.912, 8.332], [5.106, 9.579, 10.38], [2.138, 6.531, 7.509], [2.01, 1.713, 7.478], [9.04, 10.416, 8.932], [0.948, 5.505, 12.97], [0.581, 6.594, 10.47], [6.572, 2.853, 11.402], [3.814, 0.082, 8.358], [1.738, 9.137, 7.435], [0.206, 5.385, 9.477], [7.852, 1.866, 11.151], [5.291, 6.326, 10.778], [5.174, 2.044, 11.037], [5.337, 9.619, 11.987], [0.465, 4.179, 5.77], [3.65, 2.209, 5.493], [8.571, 8.212, 13.9], [7.328, 10.058, 23.706], [2.08, 3.046, 23.723], [7.424, 8.176, 19.608], [2.08, 10.051, 23.711], [4.523, 6.543, 23.772], [2.526, 8.249, 19.544], [5.952, 3.047, 22.232], [9.767, 3.05, 23.769], [7.327, 3.054, 23.7], [0.707, 10.052, 22.24], [9.769, 6.554, 23.763], [3.605, 4.712, 18.053], [6.6, 10.045, 20.005], [1.338, 0.931, 17.803], [3.6, 3.006, 20.028], [4.95, 3.162, 18.528], [7.731, 4.778, 19.631], [2.08, 6.554, 23.722], [4.523, 3.041, 23.767], [0.709, 3.053, 22.249], [2.388, 4.69, 19.736], [8.683, 3.077, 19.814], [10.092, 4.801, 21.954], [7.511, 1.506, 19.705], [2.116, 8.299, 21.76], [9.005, 5.068, 17.965], [0.804, 10.21, 20.055], [3.619, 7.93, 17.774], [7.364, 8.301, 21.755], [10.183, 6.754, 18.432], [10.091, 8.303, 21.948], [9.011, 8.473, 18.301], [2.119, 4.804, 21.767], [8.622, 8.302, 23.337], [3.372, 1.294, 23.345], [2.213, 1.964, 16.232], [1.108, 3.089, 20.023], [7.366, 4.809, 21.751], [2.296, 1.348, 19.617], [4.523, 10.044, 23.77], [8.821, 0.717, 18.4], [9.769, 10.052, 23.763], [8.619, 1.302, 23.334], [7.363, 1.302, 21.748], [8.392, 5.606, 15.005], [6.407, 1.689, 17.927], [10.091, 1.305, 21.95], [4.836, 1.295, 21.948], [3.434, 10.07, 19.524], [6.168, 3.057, 20.155], [4.841, 4.798, 21.957], [3.372, 8.293, 23.345], [6.181, 6.558, 20.054], [4.959, 6.422, 18.286], [8.619, 4.801, 23.337], [10.447, 10.027, 18.132], [5.954, 10.047, 22.237], [6.309, 8.024, 17.908], [6.792, 10.259, 15.975], [5.181, 6.193, 16.166], [2.116, 1.306, 21.76], [4.84, 8.295, 21.954], [1.076, 8.344, 18.123], [7.329, 6.553, 23.716], [3.311, 0.304, 15.549], [0.71, 6.552, 22.245], [5.958, 6.548, 22.242], [3.375, 4.795, 23.35], [8.116, 1.075, 16.526], [6.262, 4.712, 18.158], [9.452, 0.354, 12.421], [0.993, 6.361, 19.93], [3.544, 6.51, 19.886], [1.971, 4.727, 13.968], [3.008, 6.706, 15.391], [10.115, 4.605, 12.695], [8.88, 6.41, 13.066], [6.235, 4.373, 14.815], [10.479, 9.407, 14.0], [0.424, 6.782, 13.832], [0.501, 6.079, 16.703], [6.827, 7.963, 15.455], [4.815, 10.093, 17.469], [9.726, 4.505, 16.212], [10.399, 2.389, 10.932], [8.728, 6.561, 19.945], [0.77, 3.281, 16.482], [4.615, 8.68, 15.174], [1.608, 2.02, 14.214], [3.682, 3.207, 15.122], [8.217, 2.931, 15.863], [6.899, 6.012, 12.876], [3.638, 1.8, 17.777]]}, "structure_after_r2SCAN": {"cell_angstrom": [10.5, 10.5, 29.0], "elements": "Si O O Si O O O O O O O O O O Si O O O O Si O Si O Si O O O Si O O Si O Si Si O O O O O Si O O Si Si Si Si Si O O O O O O Si Si O O O Si Si Si Si O O O O O O Si Si O O O O Hf O O Hf Hf O O Hf O O O O O Hf Hf O O Hf Hf O O Hf O O O O O Hf O O O Hf Hf Hf O O Hf O O O Hf O O O O O O O O Hf O Hf Hf Hf Hf O O O O O O O O Hf Hf Hf Hf O O O O O La O Zr La La O O La La Zr La O O O O O O O O", "tags": "100111110011010010000000101011011001100100010100000110010011110011111001221221222221111112221121211121212221121212221122112211212111221212221111111111111111111111111", "positions_angstrom": [[5.376, 5.048, 9.799], [6.033, 1.217, 6.264], [3.886, 8.082, 8.58], [2.71, 3.23, 13.811], [4.176, 10.256, 12.873], [1.678, 5.926, 11.524], [10.316, 0.692, 9.504], [6.61, 4.118, 10.314], [4.447, 2.524, 7.991], [1.002, 2.716, 5.228], [3.108, 3.109, 12.271], [9.957, 10.387, 15.945], [8.086, 0.843, 7.95], [1.422, 7.772, 9.689], [3.244, 1.565, 8.521], [6.092, 9.52, 7.796], [9.81, 7.074, 11.248], [9.304, 9.105, 7.999], [6.905, 5.936, 5.993], [1.547, 9.244, 5.831], [5.449, 5.414, 8.243], [9.769, 4.477, 8.46], [0.288, 3.91, 7.36], [2.596, 6.413, 5.954], [6.758, 10.393, 12.374], [10.462, 9.365, 5.552], [8.172, 9.917, 10.222], [6.982, 0.121, 6.967], [4.368, 5.928, 13.371], [3.994, 4.255, 10.11], [2.14, 1.703, 5.842], [6.51, 3.254, 12.883], [5.433, 6.552, 12.362], [4.805, 9.402, 8.767], [7.857, 9.764, 5.898], [9.198, 3.345, 9.39], [5.58, 8.153, 12.552], [8.753, 5.523, 7.77], [1.642, 5.239, 5.356], [3.809, 2.861, 10.871], [5.622, 3.816, 6.092], [9.032, 7.354, 5.935], [8.516, 5.862, 6.206], [8.092, 0.307, 11.566], [4.952, 2.414, 6.44], [3.643, 9.665, 14.313], [9.152, 8.893, 6.364], [4.192, 6.049, 5.935], [2.104, 0.169, 5.29], [2.278, 7.878, 5.249], [9.487, 4.816, 5.345], [2.733, 1.974, 10.009], [2.318, 8.757, 14.121], [5.515, 5.344, 6.607], [2.284, 7.912, 8.332], [5.141, 9.585, 10.361], [2.138, 6.531, 7.509], [2.01, 1.713, 7.478], [9.05, 10.422, 8.921], [0.99, 5.488, 12.917], [0.61, 6.57, 10.428], [6.584, 2.857, 11.352], [3.814, 0.082, 8.358], [1.738, 9.137, 7.435], [0.254, 5.358, 9.445], [7.866, 1.882, 11.106], [5.325, 6.349, 10.754], [5.195, 2.046, 10.97], [5.383, 9.637, 11.955], [0.465, 4.179, 5.77], [3.65, 2.209, 5.493], [8.64, 8.184, 13.744], [7.514, 10.009, 23.523], [2.266, 2.998, 23.54], [7.587, 8.128, 19.424], [2.266, 10.003, 23.528], [4.709, 6.495, 23.589], [2.672, 8.199, 19.37], [6.138, 2.998, 22.049], [9.953, 3.002, 23.586], [7.513, 3.005, 23.516], [0.893, 10.003, 22.056], [9.955, 6.505, 23.58], [3.757, 4.666, 17.88], [6.76, 9.996, 19.825], [1.48, 0.894, 17.674], [3.772, 2.982, 19.877], [5.103, 3.119, 18.364], [7.895, 4.73, 19.437], [2.266, 6.505, 23.539], [4.709, 2.993, 23.584], [0.895, 3.004, 22.065], [2.542, 4.644, 19.556], [8.848, 3.033, 19.621], [10.278, 4.753, 21.771], [7.673, 1.465, 19.523], [2.302, 8.251, 21.576], [9.142, 5.049, 17.783], [0.97, 10.142, 19.889], [3.765, 7.884, 17.632], [7.55, 8.252, 21.571], [10.339, 6.718, 18.27], [10.277, 8.254, 21.765], [9.167, 8.43, 18.139], [2.305, 4.755, 21.583], [8.808, 8.253, 23.153], [3.558, 1.246, 23.162], [2.335, 1.938, 16.127], [1.278, 3.04, 19.853], [7.552, 4.761, 21.567], [2.468, 1.299, 19.454], [4.709, 9.995, 23.587], [8.976, 0.655, 18.24], [9.955, 10.003, 23.579], [8.805, 1.253, 23.15], [7.549, 1.254, 21.565], [8.485, 5.592, 14.91], [6.568, 1.661, 17.746], [10.277, 1.256, 21.766], [5.022, 1.246, 21.765], [3.59, 10.018, 19.371], [6.339, 3.025, 19.974], [5.027, 4.749, 21.774], [3.558, 8.245, 23.162], [6.354, 6.498, 19.874], [5.117, 6.38, 18.122], [8.805, 4.753, 23.154], [10.602, 9.982, 17.961], [6.139, 9.999, 22.054], [6.46, 7.972, 17.742], [6.942, 10.23, 15.824], [5.295, 6.156, 16.02], [2.302, 1.258, 21.577], [5.026, 8.247, 21.771], [1.225, 8.297, 17.939], [7.515, 6.504, 23.532], [3.379, 0.274, 15.46], [0.896, 6.504, 22.062], [6.144, 6.499, 22.059], [3.561, 4.746, 23.167], [8.263, 1.035, 16.367], [6.415, 4.658, 17.951], [9.484, 0.408, 12.38], [1.159, 6.332, 19.765], [3.709, 6.456, 19.726], [1.979, 4.703, 13.94], [3.068, 6.672, 15.311], [10.163, 4.576, 12.64], [8.898, 6.363, 12.962], [6.358, 4.304, 14.817], [10.557, 9.383, 13.83], [0.447, 6.764, 13.752], [0.69, 6.01, 16.571], [6.886, 7.929, 15.256], [4.97, 10.051, 17.322], [9.876, 4.472, 16.044], [10.443, 2.405, 10.9], [8.893, 6.512, 19.778], [0.876, 3.229, 16.405], [4.68, 8.681, 15.087], [1.707, 2.006, 14.129], [3.778, 3.223, 15.038], [8.374, 2.895, 15.707], [6.886, 6.029, 12.911], [3.786, 1.748, 17.652]]}, "run_times": ["melt and quench of 2 cells with the learned potential PET-MAD, 64 runs (165 atoms): 2,070 to 5,464 s each on 4 vCPUs (AMD EPYC, Intel Xeon).", "r²SCAN relaxation, 128 runs (165 atoms): 116 to 907 s each on 16 vCPUs (AMD EPYC, Intel Xeon).", "HSE06 single point, 4 runs (165 atoms): 551 to 879 s each on 16 vCPUs (AMD EPYC, Intel Xeon)."]}